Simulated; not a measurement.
{"property": "core-level binding energies and their shifts (XPS)", "surface": "Ru(0001), with a quarter layer of O in hcp hollows (2×2)", "species": "SiBr4 (silicon tetrabromide), adsorbed whole. Its Si is bonded to 1 O of the surface; 3 of its Br are each bonded to 1 Ru of the surface.", "structure_from": "r²SCAN+rVV10 in our DFT code relaxed it, after a search with a learned potential. It's the lowest structure found in which the adsorbate stays whole, but the search also met a lower product of a reaction. In that functional it lies at -1.89 eV from the clean slab and the free adsorbate.", "series": ["Core levels after adsorption of the compounds SiX4 on Ru(0001), with a quarter layer of O in hcp hollows (2×2), changing the ligands", "Core levels after adsorption of the compounds MBr4 on Ru(0001), with a quarter layer of O in hcp hollows (2×2), changing the central atom M", "Core levels after adsorption of SiBr4 on the metals, nitrides and oxides that meet in selective deposition, changing the surface", "Core levels after adsorption of SiBr4 on Ru(0001), changing how the surface is ended"], "slab": "The slab was cut from the bulk crystal, with 4 atomic layers. The lowest 2 are held at the bulk's places. Here its cell has 64 Ru, 4 O, Si and 4 Br in all, on 1.01 nm², which makes 0.99 of the added species per nm².", "definition": "A binding energy is the energy that takes one electron out of that atom's core shell, with the other electrons relaxed and the nuclei held, as in the main line of an X-ray photoelectron spectrum (XPS). It counts from the Fermi level. For a shift from a gas, the clean face's work function is added. A shift is this line less the other, so that a positive one is a higher binding energy. Its initial-state part is the change in the depth of the shell's Kohn–Sham level without a hole, and its final-state part is the rest, which is negative where the hole is better screened. Satellites, multiplets and vibrations are left out.", "method": "Plane-wave PAW DFT in VASP 6.6.1, in r²SCAN, RPBE and PBEsol, all on that one structure, with a cutoff of 450 eV, real-space projectors, Gaussian smearing of 0.15 eV, a shifted 3×3 mesh, and the Coulomb kernel cut off across the vacuum. The PAW files are Ru, O, Si_GW and Br_GW. Each energy is the difference of two self-consistent total energies, with and without the hole (ΔSCF). The hole is spherical and has no spin, and the rest of the core is frozen. The runs have no spin. The electron goes to the Fermi level. Our own classical correction, for a charge and its mirror image with the calculated dipole, takes out the repulsion of the hole's periodic images. Charges are Bader's, from critic2, and count the hole's own. They're only a rough guide to a shift, since a hole makes its atom's basin swell, and the border between two atoms of one element moves easily. So a species' gain of Bader electrons overstates what the hole draws from the slab, most of all where its atom is bonded to the surface. A bond here is a distance within about 0.4 Å of the sum of two covalent radii.", "scale": "The calculation gives only differences, so each functional is made to match one measured line of each element, which no shift depends on: Si 2p3/2 at 107.1 eV in SiH4 gas (our estimate from the 107.3 eV that Ozaki et al., 2016 give for Si 2p, which we take for the doublet's centre); Br 3d5/2 at 77.36 eV in HBr gas (as given by Beach, 1985); Ru 3d5/2 at 280 eV from the Fermi level in ruthenium (as given by the X-Ray Data Booklet); O 1s at 539.9 eV in H2O gas (as given by Ozaki et al., 2016).", "known_errors": "Our lab check was on faces of metals, clean and with atoms or small molecules. r²SCAN missed 19 measured shifts of the substrate's own top atoms by 0.07 eV on average, or 20% of their mean size (RPBE by 0.06 eV and PBEsol by 0.06 eV), and by 0.1 at most, and had the right sign in 15 of the 15 of 0.2 eV or more. It missed 34 binding energies by 0.20 eV on average, or 0.05% (RPBE by 0.26 eV and PBEsol by 0.27 eV), and by 0.7 at most. In a change of those from one species or surface to another it missed by 0.29 eV, or 23% of the changes' mean size. That met our own marks. It had no case like this one, with such a species on this sort of substrate, so these values' errors may be larger. On the molecules by which we chose the PAW files, r²SCAN's shifts differed on average from those of all-electron PySCF, whose whole core relaxes, by 0.18 eV for Si (7%; 6 molecules; 0.11 eV in the final-state part alone), 0.08 eV for Br (3%; 4 molecules; 0.01 eV in the final-state part alone), 0.34 eV for Ru (5%; 3 molecules; 0.07 eV in the final-state part alone) and 0.03 eV for O (2%; 8 molecules; 0.05 eV in the final-state part alone). In tests on Al, Cu or Ru, a line moved by 0.02 eV on average and 0.07 at most with the holes twice as far apart, at the same coverage (6 holes, in PBEsol); by 0.01 eV on average and 0.02 at most with a finer k-mesh (6 holes, in PBEsol); by 0.04 eV on average and 0.14 at most with a cutoff of 600 eV and exact projectors (6 holes, in r²SCAN). At the top of a tall species the holes' distance moved one by 0.11 eV. No thicker slab of a metal was tested. No shift of a surface species from a free molecule was checked against measurements, and such a one also has the error of the face's vacuum level. The lines are for this coverage, and include the field of the species in the other cells. In three PBEsol tests outside metals, a quarter of the coverage moved a line by 0.14 to 0.37 eV, or 14 to 27% of the species' change to the vacuum level. A line also depends on its structure: bonds 0.02 Å shorter moved one molecule's Hf 4f by 0.22 eV.", "substrate": {"about": "Its own lines are of a hole in a supercell of 96 atoms of the bulk crystal, at the slab's calculated lattice. The scales' crystals have lattices of their own, so even a pure metal's line can differ a little from the one that sets its scale.", "binding_energy_eV": {"Ru 3d5/2": {"r²SCAN": 279.99, "RPBE": 280.0, "PBEsol": 279.99}}, "clean_face's_work_function_eV": {"r²SCAN": 5.21, "RPBE": 5.02, "PBEsol": 5.3}, "work_function_with_the_species_in_r²SCAN_eV": 5.02}, "lines": [{"line": "Si 2p3/2", "atom": "Si1", "which_is": "Si in SiBr4, bonded to 4 Br, and to O of the surface", "atoms_like_it_with_itself": 1, "bond_lengths_ang": {"Br": [2.24, 2.43, 2.43, 2.43], "surface O": [1.67]}, "height_over_the_clean_face's_outermost_heavy_atom_ang": 1.7, "binding_energy_eV": {"r²SCAN": 102.17, "RPBE": 101.98, "PBEsol": 102.01}, "shifts": [{"from": "free SiBr4's Si bonded to 4 Br", "eV": {"r²SCAN": -2.27, "RPBE": -2.33, "PBEsol": -2.16}, "initial-state_part_in_r²SCAN_eV": 0.7, "final-state_part_in_r²SCAN_eV": -2.97}], "in_r²SCAN": {"bader_charge_without_and_with_the_hole_e": [2.49, 1.47], "species'_gain_of_bader_electrons_with_the_hole": 1.07, "correction_for_the_hole's_images_already_included_eV": 0.0}}, {"line": "Br 3d5/2", "atom": "Br2", "which_is": "Br in SiBr4, bonded to Si, and to Ru of the surface", "atoms_like_it_with_itself": 3, "bond_lengths_ang": {"Si": [2.43], "surface Ru": [2.78]}, "height_over_the_clean_face's_outermost_heavy_atom_ang": 1.5, "binding_energy_eV": {"r²SCAN": 69.29, "RPBE": 69.32, "PBEsol": 69.28}, "shifts": [{"from": "free SiBr4's Br bonded to Si", "eV": {"r²SCAN": -2.04, "RPBE": -2.1, "PBEsol": -1.94}, "initial-state_part_in_r²SCAN_eV": 0.57, "final-state_part_in_r²SCAN_eV": -2.61}], "in_r²SCAN": {"bader_charge_without_and_with_the_hole_e": [-0.52, 0.01], "species'_gain_of_bader_electrons_with_the_hole": 0.62, "correction_for_the_hole's_images_already_included_eV": -0.02}}, {"line": "Br 3d5/2", "atom": "Br3", "which_is": "Br in SiBr4, bonded to Si", "atoms_like_it_with_itself": 1, "bond_lengths_ang": {"Si": [2.24]}, "height_over_the_clean_face's_outermost_heavy_atom_ang": 4.0, "binding_energy_eV": {"r²SCAN": 69.38, "RPBE": 69.37, "PBEsol": 69.34}, "shifts": [{"from": "free SiBr4's Br bonded to Si", "eV": {"r²SCAN": -1.96, "RPBE": -2.05, "PBEsol": -1.89}, "initial-state_part_in_r²SCAN_eV": 0.25, "final-state_part_in_r²SCAN_eV": -2.21}], "in_r²SCAN": {"bader_charge_without_and_with_the_hole_e": [-0.6, -0.02], "species'_gain_of_bader_electrons_with_the_hole": 0.85, "correction_for_the_hole's_images_already_included_eV": -0.08}}, {"line": "Ru 3d5/2", "atom": "Ru4", "which_is": "surface Ru bonded to 9 Ru, and to Br of the species", "atoms_like_it_with_itself": 3, "bond_lengths_ang": {"Ru": "2.59 to 2.74", "species Br": [2.78]}, "height_over_the_clean_face's_outermost_heavy_atom_ang": -1.2, "binding_energy_eV": {"r²SCAN": 279.59, "RPBE": 279.63, "PBEsol": 279.66}, "shifts": [{"from": "the substrate's own line", "eV": {"r²SCAN": -0.4, "RPBE": -0.37, "PBEsol": -0.33}, "initial-state_part_in_r²SCAN_eV": -0.36, "final-state_part_in_r²SCAN_eV": -0.04}], "in_r²SCAN": {"bader_charge_without_and_with_the_hole_e": [0.04, -0.24], "correction_for_the_hole's_images_already_included_eV": 0.0}}, {"line": "O 1s", "atom": "O5", "which_is": "surface O bonded to 3 Ru, and to Si of the species", "atoms_like_it_with_itself": 1, "bond_lengths_ang": {"Ru": [2.1, 2.1, 2.1], "species Si": [1.67]}, "height_over_the_clean_face's_outermost_heavy_atom_ang": 0.1, "binding_energy_eV": {"r²SCAN": 531.51, "RPBE": 531.5, "PBEsol": 531.72}, "in_r²SCAN": {"bader_charge_without_and_with_the_hole_e": [-1.33, -0.89], "correction_for_the_hole's_images_already_included_eV": 0.0}}], "agreement_of_the_functionals": {"shifts_whose_sign_they_agree_on": 4, "shifts_whose_sign_they_disagree_on": 0, "their_mean_span": "0.14 eV, or 8% of the shifts' mean size"}, "clean_face's_top_atoms'_binding_energies_in_r²SCAN_eV": ["O bonded to 3 Ru, 0.0 Å deep: 530.12", "Ru bonded to O and 9 Ru, 1.1 Å deep: 280.10", "Ru bonded to 9 Ru, 1.2 Å deep: 279.49", "Ru bonded to 12 Ru, 3.2 Å deep: 280.20"], "structure": {"about": "In Å, with z along the outward normal. The atoms with lines are numbered, and the rest of the species and the slab's nearest atoms follow.", "cell_ang": [[10.788, 0.0, 0.0], [-5.394, 9.343, 0.0], [0.0, 0.0, 22.0]], "atoms": ["Si1 0.00 0.00 0.00", "Br2 2.10 1.22 -0.18", "Br3 0.00 0.00 2.24", "Ru4 -2.66 1.53 -2.88", "O5 0.00 0.00 -1.67", "Br 0.00 -2.43 -0.18", "Br -2.10 1.21 -0.18", "Ru -1.45 -0.84 -2.93", "Ru 1.46 -0.84 -2.93", "Ru 0.00 1.68 -2.93", "Ru -2.71 -0.02 -4.96", "Ru -1.34 2.35 -4.96", "Ru -4.06 2.35 -4.91", "Ru -3.98 -0.83 -2.86", "Ru -1.27 3.86 -2.86", "Ru -5.40 1.64 -2.84", "Ru -4.12 3.85 -2.84", "Ru 0.00 -3.07 -2.88", "Ru 2.65 1.53 -2.88", "Ru 0.00 0.00 -5.00", "O -5.39 -0.02 -1.73", "O -2.68 4.68 -1.73"]}, "run_times": ["the ground state of a slab in VASP, in PBEsol and then RPBE and then r²SCAN (73 atoms): 1,535 s on 16 vCPUs (AMD EPYC).", "a core hole of a slab in VASP, in PBEsol and then RPBE and then r²SCAN, 5 runs (73 atoms): 1,240 to 2,554 s each on 16 vCPUs (AMD EPYC, Intel Xeon)."]}